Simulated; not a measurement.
{"formula": "Cs2TiTe2S", "space_group": "C2/m", "property": "electric field gradients and quadrupole couplings", "method": {"name": "r²SCAN+rVV10", "program": "dft", "known_error": "In our tests on 74 crystals, 83 quadrupole couplings of various elements lay typically 10% from the measured ones, and within 25% four times in five, though small ones can be far off."}, "notes": ["The gradients are for atoms at rest. Vzz is the tensor's principal value of largest size. A coupling is the size of eQVzz/h, for the isotope's tabulated quadrupole moment Q (Stone, IAEA, INDC(NDS)-0833, 2021). A site's number counts its element's sites in the structure's order.", "Spin–orbit coupling is left out, which can move the gradients at and beside Te. In our tests it moved some heavy elements' by next to nothing, and Bi's in Bi₂Se₃ by over half.", "The remaining notes are on the crystal's structure and ground state.", "Without spin–orbit coupling, a narrow gap in r²SCAN+rVV10 of a compound of Sb, Te, Hg or Tl can be too wide as well as too narrow.", "With spin–orbit coupling a gap in r²SCAN+rVV10 is usually too narrow, so it needn't be nearer the real one than the gap without."], "caution": "Some of these results are doubtful; see the notes after them.", "structure": {"cell": {"a": 15.128, "b": 7.638, "c": 10.854, "beta": 125.99}, "sites": [["Cs", "4i", 0.082, 0, 0.337], ["Cs", "4i", 0.2906, 0, 0.1736], ["Ti", "4i", 0.3944, 0, 0.8321], ["Te", "4i", 0.1994, 0, 0.7581], ["Te", "4i", 0.3955, 0, 0.5979], ["S", "4g", 0, 0.2749, 0]], "relaxed_in": "r²SCAN+rVV10", "starting_structure": "a guess, made by putting other elements into another crystal's structure, and relaxing or resizing it with learned potentials"}, "values": {"sites": {"Cs1": {"Vzz_1e21_V_per_m2": 4.35, "asymmetry": 0.43, "isotope": "133Cs", "quadrupole_coupling_size_MHz": 0.361, "highest_NQR_line_MHz": 0.076}, "Cs2": {"Vzz_1e21_V_per_m2": 4.71, "asymmetry": 0.03, "isotope": "133Cs", "quadrupole_coupling_size_MHz": 0.391, "highest_NQR_line_MHz": 0.084}, "Ti": {"Vzz_1e21_V_per_m2": 3.39, "asymmetry": 0.39, "Vzz_axis": "along b", "isotope": "49Ti", "quadrupole_coupling_size_MHz": 20.2, "highest_NQR_line_MHz": 4.27}, "Te1": {"Vzz_1e21_V_per_m2": 5.44, "asymmetry": 0.81}, "Te2": {"Vzz_1e21_V_per_m2": 5.35, "asymmetry": 0.38}, "S": {"Vzz_1e21_V_per_m2": -1.21, "asymmetry": 0.87, "isotope": "33S", "quadrupole_coupling_size_MHz": 2.03, "highest_NQR_line_MHz": 1.13}}}, "ground_state": {"method": "r²SCAN+rVV10", "program": "dft", "energy_above_hull_meV_per_atom": 40, "magnetic_order": "none"}, "notes_on_the_results": {"notes": ["Where the asymmetry is near 1, Vzz's sign and axis say little."]}, "run_times": {"this_property": ["r²SCAN+rVV10 single point with electric field gradients (12 atoms, 96 k-points): 24 s on 16 vCPUs (Intel Xeon)."]}}